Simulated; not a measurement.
{"formula": "Al2TeSe2", "space_group": "I4_1md", "property": "point defect", "of": {"defect": "Te vacancy"}, "method": {"name": "DD-RSH-CAM supercell at one k-point, with the atoms held where r²SCAN+rVV10 left them after a search in PBEsol, and corrected for its size", "program": "VASP 6.6.1, with our DFT code for the band gap and the permittivities, and pydefect 0.10.1 for the correction", "known_error": "Seven anion vacancies' levels were 0.2 eV from measured ones on average."}, "notes": ["Charges from +2 to −2 were calculated, in a supercell of 50 atoms whose images lie 10.7 Å apart. There, at one mean-value k-point, away from Γ, VASP relaxed 14 defect structures with PBEsol, and then, with r²SCAN+rVV10, the best at each charge that the defect held. A relaxation stops, often at its first step in the second functional, once it is predicted to gain under 4 meV more in the first or 8 meV in the second, and that gain is counted. One that runs out of steps may have up to 50 meV left. The size correction (after Kumagai and Oba) uses a static permittivity of 6.8 to 8.1 by axis.", "Only the nearest neighbours are listed, so longer bonds may be left out.", "The remaining notes are on the crystal's structure and ground state.", "The gap in r²SCAN+rVV10 is typically 20 to 30% too narrow, by our tests.", "With spin–orbit coupling a gap in r²SCAN+rVV10 is usually too narrow, so it needn't be nearer the real one than the gap without."], "caution": "Some of these results are doubtful; see the notes after them.", "structure": {"cell": {"a": 7.27, "c": 10.669}, "sites": [["Al", "8b", 0, 0.2213, 0], ["Te", "4a", 0, 0, 0.6017], ["Se", "8b", 0, 0.25, 0.2249]], "relaxed_in": "r²SCAN+rVV10", "starting_structure": "a calculated one, made by putting other elements into a structure from the Materials Project or the Crystallography Open Database and relaxing it with the learned potential PET-OMat"}, "values": {"host_band_gap_eV": 3.78, "stable_charges": [2, 0, -1, -2], "further_charges_may_be_stable": true, "transition_levels": [{"charges": "+2/0", "above_valence_band_eV": 0.84, "below_conduction_band_eV": 2.94}, {"charges": "0/-1", "above_valence_band_eV": 2.75, "below_conduction_band_eV": 1.04}, {"charges": "-1/-2", "above_valence_band_eV": 3.13, "below_conduction_band_eV": 0.65}]}, "ground_state": {"method": "r²SCAN+rVV10", "program": "our DFT code", "energy_above_hull_meV_per_atom": 0, "magnetic_order": "none"}, "notes_on_the_results": {"notes": ["VASP then ran DD-RSH-CAM on five of the defect's structures and on the perfect cell, with the atoms held. Those are the states that were stable in r²SCAN or might become so, and the hybrid hasn't tested any other charge. The valence-band top is the perfect cell's highest level, moved by r²SCAN's step from its k-point to the true top, and the gap of 3.8 eV is DD-RSH-CAM's by our DFT code. These values leave out spin–orbit coupling, which narrows the ground state's gap by 0.12 eV. DD-RSH-CAM's share of exact exchange falls from 100% at short range to 18% at long range, which is the inverse of the crystal's electronic permittivity, and is half way between at 0.4 Å.", "As the Fermi level rises through the gap, the defect's charge goes from +2 to 0, then −1, then −2. (+2/0) lies 0.84 eV above the valence-band top and 2.94 eV below the conduction-band bottom. It takes more than one electron at once (negative U), and there the charge +1 lies 0.27 eV higher. (0/−1) lies 2.75 eV above the valence-band top and 1.04 eV below the conduction-band bottom. (−1/−2) lies 3.13 eV above the valence-band top and 0.65 eV below the conduction-band bottom.", "Counting from the valence-band top, the study from r²SCAN+rVV10's energies, in HSE06's gap of 3.3 eV, has (+2/0) at 0.45 eV; (0/−1) at 2.41 eV; (−1/−2) at 2.95 eV. That puts (+2/0) 2.84 eV, (0/−1) 0.87 eV and (−1/−2) 0.34 eV below HSE06's conduction-band bottom.", "At a charge of +2, one Al atom nearby moves 1.4 Å away from the site, and then has 4 Se at 2.30 to 2.67 Å and 1 Al at 2.74 Å, while one other Al atom moves 1.4 Å away from the site. At a charge of 0, its 2 nearest Al (at first 2.57 Å away) move about 0.4 Å inwards. At a charge of −1, with one unpaired electron and 58% of the atoms' spin on two Al, its 2 nearest Al (at first 2.57 Å away) move about 0.45 Å inwards. At a charge of −2, its 2 nearest Al (at first 2.57 Å away) move about 0.5 Å inwards.", "The study in r²SCAN has these doubts, which the hybrid hasn't tested. With the Fermi level at the conduction-band bottom, Se on Te's site and a distant vacancy of Se together cost 1.3 eV less, so there this vacancy may turn into such a pair."]}, "run_times": {"this_property": ["Our DFT code, r²SCAN DFPT permittivity and Born charges with their ground state (10 atoms, 75 k-points, further k-points of its own for the field's response): 16 s on 16 vCPUs (AMD EPYC).", "Our DFT code, RPA@r²SCAN dielectric matrix at one q-point with its ground state (10 atoms, 4 k-points, 1,176 empty bands, 150 eV screening cutoff): 37 s on 16 vCPUs (AMD EPYC).", "Our DFT code, DD-RSH-CAM single point (10 atoms, 75 k-points): 61 s on 16 vCPUs (Intel Xeon 6975P-C).", "Our DFT code, DD-RSH-CAM's screened stand-in single point with band energies (10 atoms, 75 k-points, bands at 2 k-points): 2.0 min on 16 vCPUs (Intel Xeon).", "Our DFT code, r²SCAN single point, 2 runs (10 atoms): 10 s (75 k-points) and 13 s (5×5×5 k-mesh) on 4 vCPUs (AMD EPYC).", "Our DFT code, r²SCAN single point with band energies, 2 runs (10 atoms, 75 k-points): 21 s (bands at 43 k-points) and 21 s (bands at 28 k-points) on 4 vCPUs (AMD EPYC).", "Our DFT code, HSE06 single point with band energies (10 atoms, 75 k-points, bands at 2 k-points): 1.7 min on 16 vCPUs (Intel Xeon).", "Our DFT code, r²SCAN single point with band energies (10 atoms, 75 k-points, bands at 4 k-points): 13 s on 4 vCPUs (Intel Xeon).", "Our DFT code, r²SCAN DFPT Γ-point phonons, permittivity and Born charges with their ground state (10 atoms, 75 k-points, further k-points of its own for the field's response): 65 s on 16 vCPUs (Intel Xeon).", "pydefect, finite-size charge corrections, 18 runs: 2 to 4 s each on 4 vCPUs, summing to 49 s.", "Its runs, timed or not, include those on the perfect crystal, and the semilocal search for the defect's structures."]}}